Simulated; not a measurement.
{"formula": "Pd4Au3Zn", "space_group": "I4/mmm", "property": "optical response and colour of a metal", "method": {"name": "r²SCAN", "program": "dft", "known_error": "In our tests on 21 metals, its reflectance near 633 nm missed the measured one by 4 percentage points in the median, but by 19 to 28 in copper, TiN and AuAl₂, and in an earlier test by 38 in VN."}, "notes": ["The spectrum is that of independent particles, without local fields or spin–orbit coupling. The free electrons' damping isn't calculated, but taken as 0.1 eV. The transitions between bands are smeared by 0.1 eV, and their lifetimes, which would smooth peaks and dips, are left out.", "A reflectance is a flat surface's at normal incidence, and the colour is that of its mirror reflection in daylight. They and ε are means over polarisations. The film is free-standing and has that mean ε, and the sunlight is AM1.5G. The sphere is far smaller than the wavelength, and a value for a range is a mean over photon energy.", "r²SCAN puts the filled d bands of Au too high, so any transitions from them begin too low, in a true metal by some tenths of an eV.", "The lowest plasmon is taken as the first energy at which ε₁ rises through zero with an ε₂ under 2, or under 5 if that zero is sharp."], "values": {"unscreened_plasma_energy_of_free_electrons_eV": 5.29, "least_unscreened_plasma_energy_over_polarisations_eV": 5.14, "polarisation_of_plasmon_and_onset": "none, as they are those of the mean ε", "lowest_plasmon_eV": null, "interband_onset_eV": null, "reflectance_percent": {"450 nm": 54, "550 nm": 60, "633 nm": 63, "650 nm": 64}, "permittivity_at_633_nm": {"ε1": -8.6, "ε2": 18}, "interband_ε2": {"0.5 eV": 75, "0.75 eV": 47, "1 eV": 28, "1.25 eV": 25, "1.5 eV": 23, "2 eV": 17, "3 eV": 10, "5 eV": 5.1}, "plasmonic_quality_−ε1/ε2_at_633_nm": 0.47, "colour_CIELAB": {"L*": 82, "a*": 0, "b*": 5, "C*": 5}, "sunlight_absorbed_by_an_opaque_piece_percent": 35, "daylight_through_a_10_nm_film_percent": 27, "width_of_hyperbolic_range_eV": 0.0, "absorption_of_a_small_sphere_in_water_um2_per_um3": {"400 to 700 nm": 19, "700 to 1350 nm": 5.1}, "mean_interband_ε2_from_800_to_2500_nm": 37}, "structure": {"cell": {"a": 4.096, "c": 14.978}, "sites": [["Pd", "8g", 0, 0.5, 0.1198], ["Au", "2a", 0, 0, 0], ["Au", "4e", 0, 0, 0.2499], ["Zn", "2b", 0, 0, 0.5]], "relaxed_in": "r²SCAN", "starting_structure": "a calculated one from the Alexandria database"}, "ground_state": {"method": "r²SCAN", "program": "dft", "energy_above_hull_meV_per_atom": 24, "magnetic_order": "none"}, "notes_on_the_results": {"notes": ["The free electrons' plasma energy is 5.29 eV (5.4 across c and 5.1 along c). The mean ε₁ first rises through zero at 5.60 eV, but with an ε₂ of 4.6 that is too damped to count as a plasmon. With such a loss a zero counts only if its width is under a fifth of its energy, and this one's width is more than that energy. The mean ε has no plasmon up to 24 eV.", "The mean ε₂ of the transitions between bands is already over 1 at 0.3 eV, the lowest energy that is looked at, so no onset is given.", "At 633 nm, depending on the polarisation, it reflects 62% across c and 65% along c, a contrast of 3 points.", "The absorption of a small sphere of it in water has no strong, clear peak between 0.5 and 5 eV, but rises to 83 μm² per μm³ by 5 eV. The sphere's plasmon needs ε₁ near −3.5 and a small ε₂.", "From 6.22 eV to 6.77 eV, ε₁ is negative for one polarisation and positive for another, and that is the widest of several such stretches. But to count as hyperbolic it has to be larger in size than ε₂ in both, and no such range is 0.05 eV wide. Within that stretch it comes nearest at 6.48 eV, where ε is −0.10 + 4.4i across c and 0.53 + 4.2i along c."]}, "run_times": {"this_property": ["r²SCAN single point with independent-particle optics (8 atoms, 512 k-points, 130 bands, k·p interpolation between the k-points): 1.8 min on 4 vCPUs (AMD EPYC)."]}}